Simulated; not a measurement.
{"formula": "YSbS", "space_group": "I4/mmm", "property": "orbital make-up of the electronic states", "method": {"name": "r²SCAN, with Löwdin's projections of the states", "program": "our DFT code", "known_error": "In our tests on 61 crystals, our DFT code and VASP agreed within 0.05 eV on a centre and 1 point on a share nine times in ten, but another choice of orbitals often changes a share by 10 to 60% of itself, and typically moves a centre by 0.1 eV, or by 0.3 for an early metal's d and 0.7 for a metal's p."}, "notes": ["Our DFT code projects the states on free atoms' orbitals, made orthogonal by Löwdin's method, and our own script averages over energy, so counts and shares are approximate.", "A shell's centre is the mean energy of the middle 80% of its filled states, over all its element's atoms, and its marks are the means around their 10% and 90% points. Its count includes its share of the bonds, so a formally empty shell has one too.", "Energies are from the Fermi level, and states are counted down to −17 eV. A shell may have gaps between its marks, so its centre is a mean and needn't be a level. Weight in a distant band can pull a mark far out, and the centre too.", "Densities of states are of both spins, and are converged to about 5%, except beside narrow peaks and in dips. Those at the Fermi level are averaged over about 0.1 eV, so beside a steep edge they take in its tail.", "The rest of the states lies in shells that aren't named, such as most elements' outer s, or in no orbital, as between the atoms. Most metals' empty p shells aren't projected on, so their neighbours' counts and shares take in part of that weight.", "The d shell of Y is wide enough to take in part of the neighbours' states, so its weight in the filled states and at the Fermi level can be too high.", "These states are calculated without spin–orbit coupling, which would split Sb 5p."], "caution": "Some of these results are doubtful; see the notes after them.", "structure": {"cell": {"a": 4.066, "c": 17.399}, "sites": [["Y", "4e", 0, 0, 0.1548], ["Sb", "4c", 0, 0.5, 0], ["S", "4e", 0, 0, 0.3124]], "relaxed_in": "r²SCAN", "starting_structure": "a calculated one from the Alexandria database"}, "values": {"filled_shells": {"Y 4d": {"electrons_per_atom": 1.8, "centre_eV": null, "lower_mark_eV": null, "upper_mark_eV": -1.2}, "Sb 5s": {"electrons_per_atom": 1.6, "centre_eV": -9.6, "lower_mark_eV": -12.5, "upper_mark_eV": -3.6}, "Sb 5p": {"electrons_per_atom": 3.4, "centre_eV": null, "lower_mark_eV": null, "upper_mark_eV": -1.0}, "S 3p": {"electrons_per_atom": 4.8, "centre_eV": -3.76, "lower_mark_eV": -5.1, "upper_mark_eV": -2.3}}, "states_at_the_fermi_level_per_eV_per_atom": 0.084, "mean_states_per_eV_per_atom_in_ranges_from_the_fermi_level": {"−1.5 to 0 eV": 0.23, "−0.3 to 0 eV": 0.063, "0 to 0.3 eV": 0.062, "0 to 1.5 eV": 0.16}, "shares_at_the_fermi_level_percent": {"Sb 5p": 47, "Y 4d": 34, "Sb 5s": 12, "S 3p": 3, "the rest": 4}, "states_at_the_fermi_level_per_eV_per_atom_of_its_element": {"Y 4d": 0.086, "Sb 5s": 0.03, "Sb 5p": 0.12, "S 3p": 0.006}}, "ground_state": {"method": "r²SCAN", "program": "our DFT code", "energy_above_hull_meV_per_atom": 60, "magnetic_order": "none"}, "notes_on_the_results": {"notes": ["Part of Y 4d lies far down, among the s bands, which pull its lower mark down to −11.3 eV, and can pull its centre too, which comes out at −4.02 eV, so neither is given as a value.", "Part of Sb 5p lies far down, among the s bands, which pull its lower mark down to −8.5 eV, and can pull its centre too, which comes out at −3.54 eV, so neither is given as a value.", "Averaged over about 0.1 eV, the curve that gives the ranges' means has 0.029 at its own Fermi level, so the figures at the Fermi level depend much on how the states are smeared and sampled.", "Within 1.5 eV of the Fermi level the density of states, per eV and atom and averaged over about 0.1 eV, is highest (0.39) at the lower end of that range. Within 1.5 eV of the Fermi level it is lowest (0.027) at +0.05 eV.", "The remaining notes are on the crystal's structure and ground state.", "Another structure of this formula, one built by analogy with a form of YPS, in space group P4/nmm, lies 13 meV per atom below the crystal."]}, "run_times": {"this_property": ["Our DFT code, r²SCAN single point with density of states (6 atoms, 9×9×9 k-mesh, 17×17×17 k-mesh for the density of states): 14 s on 16 vCPUs (AMD EPYC)."]}}